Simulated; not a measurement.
{"formula": "BaAgCr2O8", "space_group": "P-1", "property": "band gap and magnetic moments under pressure", "method": {"name": "r²SCAN, from cells of slightly less and more volume with the shape and atoms relaxed, at 0 K", "program": "dft", "known_error": "In our tests of r²SCAN on nine mostly stiff crystals without moments, the gap's dE/d ln V was on average 1.0 eV from the measured one and its dE/dP 7 meV per GPa, though a soft crystal's error per GPa can be many times that, and those tests say nothing of a magnet's slopes."}, "notes": ["The remaining notes are on the crystal's structure and ground state.", "r²SCAN can choose the wrong magnetic order, or give one to a crystal that really has none."], "caution": "Some of these results are doubtful; see the notes after them.", "values": {"gap_slope_with_pressure_meV_per_GPa": -5.6, "gap_slope_with_log_volume_eV": 0.26, "least_direct_gap_slope_with_log_volume_eV": 0.31, "log_moment_slope_with_log_volume": 0.17, "hydrostatic_bulk_modulus_GPa": 46.3}, "structure": {"cell": {"a": 5.26, "b": 7.862, "c": 8.714, "alpha": 78.79, "beta": 89.88, "gamma": 74.33}, "sites": [["Ag", "2i", 0.2492, 0.5008, 0.7497], ["Ba", "1a", 0, 0, 0], ["Ba", "1f", 0.5, 0, 0.5], ["Cr", "2i", 0.1078, 0.7447, 0.3763], ["Cr", "2i", 0.393, 0.2558, 0.1235], ["O", "2i", 0.0091, 0.9655, 0.3408], ["O", "2i", 0.1621, 0.3271, 0.6094], ["O", "2i", 0.2007, 0.3207, 0.9597], ["O", "2i", 0.2296, 0.312, 0.2717], ["O", "2i", 0.2712, 0.6895, 0.228], ["O", "2i", 0.3009, 0.6787, 0.5399], ["O", "2i", 0.3383, 0.671, 0.8931], ["O", "2i", 0.4927, 0.035, 0.1599]], "relaxed_in": "r²SCAN", "starting_structure": "a calculated one from the Alexandria database"}, "ground_state": {"method": "r²SCAN", "program": "dft", "energy_above_hull_meV_per_atom": 56, "band_gap_eV": 0.66, "magnetic_order": "antiferromagnetic"}, "notes_on_the_results": {"notes": ["With 2% less and more volume (steps of 0.02 in ln V), and the shape and atoms relaxed, in the same magnetic order, the pressure changes by +1.00 and −0.86 GPa, which is a bulk modulus of 46.3 GPa. Each 1% of volume changes a by 0.25%, b by 0.50% and c by 0.18%, and the angles too.", "The r²SCAN gap changes by −5 meV when squeezed and by +5 meV when stretched, so dE/d ln V is 0.26 eV and dE/dP is −5.6 meV per GPa.", "The least direct gap changes by −7 meV when squeezed and by +6 meV when stretched, so its dE/d ln V is 0.31 eV and its dE/dP is −6.7 meV per GPa.", "The integral of the spin density's size, which is 0.09 μB per atom, changes by −0.34% when squeezed and by +0.33% when stretched, so d ln m/d ln V is 0.17.", "A slope of under 1 eV in the volume is within the method's error, so even its sign is unsure.", "The remaining notes are on the crystal's structure and ground state.", "The crystal's relaxation began in space group R-3 with 12 atoms in the primitive cell, and didn't keep that symmetry.", "Against the structure on which the magnetic orders were first compared, the lowest one's relaxation strains the crystal by up to 5.2% and shifts atoms by up to 0.17 Å.", "Without a U, the gap in r²SCAN of a compound with moments on an open d shell can be several times too narrow."]}, "run_times": {"this_property": ["r²SCAN relaxation in a fixed cell, 9 runs (48 atoms, 64 k-points, spin-polarised): from 1.7 min (2 steps) to 3.5 min (6 steps) on 16 vCPUs (AMD EPYC), summing to 24 min.", "r²SCAN single point with band energies, 3 runs (48 atoms, 64 k-points, spin-polarised): from 81 s (bands at 42 k-points) to 3.1 min (bands at 54 k-points) on 16 vCPUs (AMD EPYC), summing to 5.9 min.", "Together these used 7.9 vCPU-hours."]}}